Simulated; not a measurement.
{"formula": "SnN2Te2", "space_group": "C2/m", "property": "relaxed structure and formation energy", "method": {"name": "r²SCAN+rVV10", "program": "dft", "known_error": "On layered crystals in our tests, it missed measured formation enthalpies by 0.08 eV per atom and volumes by 1.9% on average. Its competing phases and elements may have used any of our builds. Put on one zero, their energies agreed within 0.13 meV per atom in nine of ten, but about one magnetic run in fifty ended in another state."}, "notes": ["The values with spin–orbit coupling rest on a further run, with no atom moved. All the others leave it out.", "The hull is built from a list of measured and predicted phases of these elements, in the same method. Most of those were relaxed by a learned potential and then loosely by DFT, which in a few left the potential's cell as it was.", "Our list of phases has no other structure of this formula, so none was compared."], "caution": "Some of these results are doubtful; see the notes after them.", "structure": {"cell": {"a": 7.064, "b": 4.099, "c": 10.512, "beta": 98.92}, "sites": [["Sn", "2a", 0, 0, 0], ["N", "4i", 0.0583, 0, 0.4713], ["Te", "4i", 0.3727, 0, 0.1687]], "relaxed_in": "r²SCAN+rVV10", "before_relaxation": {"source": "a calculated one from the Alexandria database", "space_group": "C2/m", "cell": {"a": 7.149, "b": 4.119, "c": 12.035, "beta": 92.82}, "sites": [["Sn", "2a", 0, 0, 0], ["N", "4i", 0.0546, 0, 0.4686], ["Te", "4i", 0.3453, 0, 0.1487]]}}, "values": {"formation_energy_eV_per_atom": -0.076, "energy_above_hull_meV_per_atom": 60, "cohesive_energy_eV_per_atom": 3.69, "band_gap_eV": 0.0, "states_at_fermi_level_per_eV_per_atom": 0.24, "unenhanced_sommerfeld_coefficient_mJ_per_K2_per_mol_of_atoms": 0.56, "density_g_per_cm3": 4.44, "volume_Å3_per_atom": 30.07, "magnetic_order": "none", "formation_energy_with_spin_orbit_eV_per_atom": -0.079, "band_gap_with_spin_orbit_eV": 0.0, "states_at_fermi_level_with_spin_orbit_per_eV_per_atom": 0.21, "dimensions_of_bonding": 2, "is_polar": false, "nearest_neighbours_Å": {"N–N": 1.09, "Sn–Te": 2.94}, "neighbours": {"Sn": "6 Te at 2.94 Å [SnTe₆ octahedron]", "N": "1 N at 1.09 Å", "Te": "3 Sn at 2.94 Å"}, "lowest_mixture_of_other_formulas": [{"formula": "Sn3Te4", "space_group": "R-3m", "share_of_atoms": 0.467, "formation_energy_eV_per_atom": -0.252, "structure_is_from": "Alexandria"}, {"formula": "N2", "space_group": "P4_2/mnm", "share_of_atoms": 0.4, "formation_energy_eV_per_atom": -0.047, "structure_is_from": "the Materials Project"}, {"formula": "Te", "share_of_atoms": 0.133}], "energy_above_that_mixture_meV_per_atom": 60}, "notes_on_the_results": {"notes": ["DFT reaches this structure both by itself and after a learned potential has taken the relaxation's first steps. No distortion of lower symmetry was looked for, except any that an order of spins or orbitals brings, so the crystal may be unstable against one.", "The states at the Fermi level are averaged over about 0.1 eV. Its bands overlap so little that this average may be what gives it most of them, so they and the Sommerfeld coefficient are only rough.", "Through its 6 Te, Sn shares edges with 6 Sn. That count leaves out N.", "The strongest bonds, judged by their lengths, form layers and separate N₂ groups, and the shortest contact between those is N–N at 3.38 Å. That joins two of one kind of part, and not parts of different kinds.", "The formation energy is relative to grey Sn, N₂ molecules and trigonal Te.", "No moments survive from a start with parallel spins.", "It has no gap, as the valence and conduction bands overlap, by at least 0.08 eV.", "With spin–orbit coupling it has no gap, as the valence and conduction bands overlap by at least 0.20 eV. Without it there is none, as they overlap by at least 0.08 eV. The two overlaps come from different k-points, so a change in them needn't all be the coupling's."]}, "run_times": {"relaxation_and_ground_state": ["The learned potential PET-MAD, first guess at the structure, which DFT may not use (5 atoms): 16 s on 4 vCPUs (AMD EPYC).", "r²SCAN+rVV10 single point, 4 runs (5 atoms): from 9 s (225 k-points, light settings) to 15 s (72 k-points, spin-polarised) on 4 vCPUs (AMD EPYC), summing to 45 s.", "r²SCAN+rVV10 relaxation, 2 runs (5 atoms): 17 s (243 k-points, 12 steps) and 27 s (576 k-points, 8 steps) on 16 vCPUs (AMD EPYC).", "r²SCAN+rVV10 relaxation, 2 runs (5 atoms, 98 k-points): 10 s (2 steps) and 21 s (10 steps) on 4 vCPUs (AMD EPYC).", "r²SCAN+rVV10 single point with band energies, 2 runs (5 atoms, 300 k-points): 6 s (bands at 421 k-points) and 13 s (bands at 1,428 k-points) on 16 vCPUs (AMD EPYC).", "r²SCAN+rVV10 single point with band energies (5 atoms, 300 k-points, bands at 20 k-points): 13 s on 4 vCPUs (AMD EPYC).", "r²SCAN+rVV10 single point with density of states (5 atoms, 144 k-points, 1,152-point k-mesh for the density of states): 8 s on 16 vCPUs (AMD EPYC).", "r²SCAN+rVV10+SOC single point with density of states (5 atoms, 144 k-points, 1,152-point k-mesh for the density of states): 20 s on 16 vCPUs (AMD EPYC).", "r²SCAN+rVV10+SOC single point with band energies (5 atoms, 144 k-points, bands at 12 k-points): 8 s on 16 vCPUs (AMD EPYC).", "Together these used 33 vCPU-minutes."]}}